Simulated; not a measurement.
{"formula": "LaAlGe", "space_group": "P6_3/mmc", "property": "plasma frequency and Fermi velocity", "method": {"name": "r²SCAN", "program": "The DFT code and BoltzTraP2 26.3.1", "known_error": "In our tests on 28 metals, its plasma frequencies missed the measured ones by 13% in the median and were mostly too high, most of all in the magnets Fe and FeSn, at 1.7 and 2.6 times the measured."}, "notes": ["BoltzTraP2 interpolated the bands from 5115 irreducible k-points. The sums over the Fermi surface are at 300 K, without spin–orbit coupling. The plasma frequency is Drude's, unscreened. All electrons are taken to have one mean free path λ, which isn't calculated. Correlations that make electrons heavier are left out."], "values": {"plasma_frequency_eV": 2.69, "rms_fermi_velocity_1e5_m_per_s": 4.91, "resistivity_times_mean_free_path_1e-16_ohm_m2": 35.2, "lowest_plasma_frequency_eV": 2.32, "highest_plasma_frequency_eV": 2.86, "resistivity_times_mean_free_path_along_best_axis_1e-16_ohm_m2": 31.6, "resistivity_times_mean_free_path_along_worst_axis_1e-16_ohm_m2": 45.7}, "structure": {"cell": {"a": 4.275, "c": 8.972}, "sites": [["La", "2a", 0, 0, 0], ["Al", "2c", "1/3", "2/3", 0.25], ["Ge", "2d", "1/3", "2/3", 0.75]], "relaxed_in": "r²SCAN", "starting_structure": "a calculated one from the Alexandria database"}, "ground_state": {"method": "r²SCAN", "program": "dft", "energy_above_hull_meV_per_atom": 29, "magnetic_order": "none"}, "notes_on_the_results": {"notes": ["The plasma frequency is 2.86 eV in the ab plane and 2.32 along c, with a root mean square of 2.69. On their own k-mesh, these sums have 0.27 states per eV and atom at the Fermi level.", "The resistivity times λ is 31.6 × 10⁻¹⁶ Ω m² in the ab plane and 45.7 along c, with a harmonic mean of 35.2.", "The remaining notes are on the crystal's structure and ground state.", "The crystal lies 29 meV per atom above another structure of this formula, a measured one (COD 4343609) in space group I4_1md."]}, "run_times": {"this_property": ["r²SCAN single point with band energies, 2 runs (6 atoms, 405 k-points): 10 s (bands at 64 k-points) and 10 s (bands at 135 k-points) on 4 vCPUs (Intel Xeon).", "r²SCAN single point with band energies, 10 runs (6 atoms, 405 k-points): from 4 s (bands at 312 k-points) to 25 s (bands at 2,558 k-points) on 16 vCPUs, summing to 1.8 min.", "BoltzTraP2, band interpolation and Boltzmann transport, 5 runs (6 atoms, 5 bands): from 6 s (135 irreducible k-points) to 30 s (1,936 irreducible k-points) on 4 vCPUs (AMD EPYC), summing to 57 s.", "BoltzTraP2, band interpolation and Boltzmann transport (6 atoms, 5 bands, 5,115 irreducible k-points): 3.2 min on 32 vCPUs (AMD EPYC).", "Together these used 2.3 vCPU-hours."]}}